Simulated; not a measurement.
{"film": "organosilicate glass (SiCOH) with CH₂ as a quarter of its bridges", "gas": "CH₄", "method": "Plane-wave PAW DFT in VASP 6.6.1, at Γ, in fixed periodic cells with one neutral molecule or atom of the gas. The learned potential PET-MAD-S 1.6, with D3, proposed the sites and paths, and chose the optimiser's steps. Any structure here was then relaxed on r²SCAN+rVV10's own forces, with a cutoff of 400 eV and VASP's standard PAW datasets for most non-metals. Those settings also gave the vibrations, and leave multiple bonds such as N₂'s about 1% too long. Energies are single points at those structures, with more accurate datasets and a cutoff of 600 eV, in r²SCAN+rVV10, rev-vdW-DF2, PBE0-D3(BJ) and r²SCAN. The last lacks long-range dispersion, and any of them may prefer another site or path than the first's. Spin is assumed to be absent. Energies have no zero-point or thermal term, unless they say so.", "cells": "The film is modelled by 5 periodic cells, with no surface, which were chosen from 12 for a low energy and a wide gap. Each was built from chosen groups, with no dangling bond, by Wooten, Winer and Weaire's bond switching on our own rough springs, at a chosen 1.75 g/cm³, so its chemistry is assumed, and a deposited film has more defects. The learned potential PET-MAD-S 1.6 then relaxed each, with or without a brief anneal, and kept whichever of 50 or more local disturbances lowered it, and r²SCAN+rVV10 relaxed it to zero stress. This case tried 5 of them, with their atoms relaxed again in VASP.", "check_against_measurements": "This case has no verdict of its own. r²SCAN+rVV10's medians, with zero-point energy, were compared with measurements by marks that were set beforehand. For He, Ne, H₂, O₂, Ar and N₂ in plain, melt-quenched amorphous SiO₂ they're 0.07 eV from silica glass's heats of solution on average, and five bind too strongly. That passes the mark of 0.1 eV, but is 64% of their mean size, so it shows little more than that they're small. SiO₂ of ordinary density that was built by bond switching does the same.", "known_errors": "These are in r²SCAN+rVV10, with percentages of the values' mean size. A case's cells scatter by 0.12 eV (33%) on average, as a standard deviation, so a median of five is itself rough. In cells of 22 films, nearly all of light elements, eight k-points, relaxing at the final settings, or single points in a second code (our DFT code) each moved the value by at most 0.006 eV (under 2%) on average, as did eight copies of the cell with one molecule, in the learned potential. A harder search from another seed found a site more than 0.05 eV lower in 1 of 30 cells, by 0.38 eV (57% of that one).", "film_alone": {"atoms_in_a_cell": {"Si": 32, "C": 16, "O": 48, "H": 32}, "density_g_per_cm3": 1.84, "median_gap_at_Γ_eV": {"r²SCAN+rVV10": 5.43, "rev-vdW-DF2": 4.61, "PBE0-D3(BJ)": 7.08, "r²SCAN": 5.59}}, "definitions": "A cell's energy of solution is that of moving one molecule or atom from the vacuum to the lowest site found in that cell, and is negative where it binds. The gas has to stay whole, with no new covalent bond, though it may bind to a metal's ion, and H₂O, NH₃, HF and H₂ to any cation. The potential relaxed it from dozens of starts in each cell, and r²SCAN+rVV10 from the lowest few of those. A real film also has rare sites that cells so small lack, which could hold the first of a gas more tightly. The gas's vibrations are harmonic, with the film held. One whose force constant is negative or under 0.05 eV/Å² is listed as soft, and is raised to that wherever it's used. The film's strain energy is that of its atoms as they stand, with the gas taken away, minus the relaxed film's. Two of the film's atoms count as bonded up to 0.33 Å beyond their covalent radii's sum, but not a metal to a metal, Si or Ge, nor two cations that only share an edge. A bond is listed as broken or made only if their distance also changes by more than 0.5 Å.", "cells_with_a_value": 5, "free_gas_in_r²SCAN+rVV10": {"bonds_Å": [1.09, 1.09, 1.09, 1.09], "wavenumbers_per_cm": [1320, 1320, 1320, 1560, 1560, 3020, 3140, 3140, 3150]}, "median_energy_of_solution_eV": {"r²SCAN+rVV10": -0.31, "rev-vdW-DF2": -0.32, "PBE0-D3(BJ)": -0.33, "r²SCAN": -0.11}, "methods_with_dispersion_agree": {"on_the_sign": true, "spread_eV": 0.02, "as_a_percent_of_r²SCAN+rVV10's": 6}, "r²SCAN+rVV10's_median_with_the_gas's_zero-point_energy_eV": -0.27, "by_cell": {"cell 1": {"energy_above_the_free_gas_eV": {"r²SCAN+rVV10": -0.35, "rev-vdW-DF2": -0.33, "PBE0-D3(BJ)": -0.36, "r²SCAN": -0.11}, "r²SCAN+rVV10": {"zero-point_energy_above_the_free_gas's_eV": 0.04, "gas's_wavenumbers_per_cm": [70, 100, 110, 130, 150, 230, 1300, 1310, 1320, 1540, 1540, 3000, 3110, 3130, 3140], "gas's_bonds_Å": [1.092, 1.092, 1.093, 1.093], "nearest_contacts_Å": "H···H 2.36, H···H 2.42, H···H 2.46, H···H 2.56, H···O 2.65, H···H 2.82", "gas's_Bader_charge": 0.0, "from_its_centre_to_the_untouched_film's_nearest_atom_Å": 2.69, "film's_largest_move_Å": "H 0.08", "film's_strain_energy_eV": 0.01, "film's_bonds_changed": "none", "gas's_atoms_from_its_centre_Å": "C 0.00 0.00 0.00; H -0.05 -0.37 1.02; H 0.20 1.07 0.01; H -0.95 -0.19 -0.51; H 0.80 -0.53 -0.52", "film's_atoms_within_4_Å_of_that_centre": "H -2.02 0.90 1.63; H -0.41 -0.93 -2.90; H 2.73 0.55 -1.60; O -1.05 -3.06 -0.61; H 0.20 1.93 2.70; H -2.59 -1.67 1.40; H -0.08 -0.95 3.31; O -2.50 2.35 -1.03; O 1.77 3.08 -0.70; O 2.74 1.92 1.47; H 3.15 -0.89 1.63; C -2.77 1.70 1.72; O 0.34 -3.37 1.60; C -0.76 -1.91 -3.25; Si -1.13 -3.58 0.93; Si -0.32 -3.26 -2.06; C 3.61 0.95 -1.09; Si 3.07 2.40 -0.05; H 1.88 -3.39 -0.89; H 3.96 0.16 -0.41"}}, "cell 2": {"energy_above_the_free_gas_eV": {"r²SCAN+rVV10": -0.3, "rev-vdW-DF2": -0.27, "PBE0-D3(BJ)": -0.31, "r²SCAN": -0.05}, "r²SCAN+rVV10": {"zero-point_energy_above_the_free_gas's_eV": 0.05, "gas's_wavenumbers_per_cm": ["soft", 100, 120, 160, 210, 230, 1300, 1310, 1310, 1540, 1540, 3010, 3120, 3130, 3150], "gas's_bonds_Å": [1.09, 1.092, 1.092, 1.092], "nearest_contacts_Å": "H···H 2.32, H···H 2.37, H···O 2.53, H···H 2.54, H···H 2.56, H···H 2.58", "gas's_Bader_charge": -0.01, "from_its_centre_to_the_untouched_film's_nearest_atom_Å": 2.5, "film's_largest_move_Å": "H 0.08", "film's_strain_energy_eV": 0.0, "film's_bonds_changed": "none", "gas's_atoms_from_its_centre_Å": "C 0.00 0.00 0.00; H 0.29 0.96 -0.43; H -0.56 -0.57 -0.74; H -0.64 0.17 0.87; H 0.90 -0.55 0.29", "film's_atoms_within_4_Å_of_that_centre": "H 1.27 1.48 1.61; H -1.40 -1.76 2.02; H 0.67 -2.95 -0.51; H -1.78 -2.47 0.45; O -2.33 2.07 -0.64; O 1.89 1.59 -2.27; H -3.16 -0.21 1.21; C -1.63 -2.71 1.52; O -3.10 -0.19 -1.80; C 2.00 2.02 2.24; O 3.65 0.56 -0.45; O 3.15 -2.02 -0.28; H 1.81 -0.85 -3.29; C 0.99 -3.76 0.15; H -0.55 3.38 -1.88; H 2.81 1.32 2.45; O -0.91 3.75 0.87; Si -3.24 1.43 -1.83; Si 3.26 1.85 -1.38"}}, "cell 3": {"energy_above_the_free_gas_eV": {"r²SCAN+rVV10": -0.31, "rev-vdW-DF2": -0.31, "PBE0-D3(BJ)": -0.32, "r²SCAN": -0.11}, "r²SCAN+rVV10": {"zero-point_energy_above_the_free_gas's_eV": 0.03, "gas's_wavenumbers_per_cm": ["soft", "soft", 80, 120, 150, 170, 1300, 1310, 1320, 1540, 1540, 3000, 3120, 3120, 3130], "gas's_bonds_Å": [1.092, 1.092, 1.092, 1.093], "nearest_contacts_Å": "H···H 2.69, H···H 2.80, H···H 2.80, H···H 2.82, H···H 2.82, H···H 2.85", "gas's_Bader_charge": 0.0, "from_its_centre_to_the_untouched_film's_nearest_atom_Å": 3.17, "film's_largest_move_Å": "O 0.05", "film's_strain_energy_eV": 0.0, "film's_bonds_changed": "none", "gas's_atoms_from_its_centre_Å": "C 0.00 0.00 0.00; H 0.24 -0.62 0.87; H 0.44 -0.45 -0.89; H 0.42 1.00 0.14; H -1.09 0.07 -0.12", "film's_atoms_within_4_Å_of_that_centre": "H -0.57 -3.06 -0.57; H -1.99 -2.55 0.32; O 3.30 -0.18 0.03; H -2.21 -0.72 2.35; H -1.27 -1.35 -2.76; H 1.81 -2.92 -0.19; H 0.93 1.01 -3.24; H -1.14 0.25 3.33; H 2.24 1.74 -2.29; H 2.42 1.22 2.43; C -1.61 -3.34 -0.35; H -3.85 -0.24 -0.73; C -2.02 -0.40 3.39; C 2.00 1.23 -3.23"}}, "cell 4": {"energy_above_the_free_gas_eV": {"r²SCAN+rVV10": -0.29, "rev-vdW-DF2": -0.32, "PBE0-D3(BJ)": -0.33, "r²SCAN": -0.09}, "r²SCAN+rVV10": {"zero-point_energy_above_the_free_gas's_eV": 0.03, "gas's_wavenumbers_per_cm": ["soft", "soft", 80, 110, 160, 210, 1310, 1310, 1320, 1550, 1550, 2990, 3110, 3110, 3120], "gas's_bonds_Å": [1.093, 1.093, 1.093, 1.093], "nearest_contacts_Å": "H···H 2.49, H···H 2.49, H···H 2.59, H···H 2.68, H···H 2.78, H···O 2.93", "gas's_Bader_charge": 0.0, "from_its_centre_to_the_untouched_film's_nearest_atom_Å": 2.81, "film's_largest_move_Å": "H 0.12", "film's_strain_energy_eV": 0.0, "film's_bonds_changed": "none", "gas's_atoms_from_its_centre_Å": "C 0.00 0.00 0.00; H -0.59 0.54 -0.74; H 0.51 0.72 0.64; H 0.73 -0.63 -0.51; H -0.66 -0.63 0.61", "film's_atoms_within_4_Å_of_that_centre": "H 1.57 2.03 -1.19; H -1.88 1.64 1.44; H 1.17 -0.72 2.56; H -2.99 -0.43 -0.73; H 3.23 0.10 -1.49; C 1.81 2.55 -2.13; C -2.91 1.95 1.68; H 1.81 1.80 -2.93; C 1.57 -0.78 3.58; O 2.02 -2.37 -2.48"}}, "cell 5": {"energy_above_the_free_gas_eV": {"r²SCAN+rVV10": -0.31, "rev-vdW-DF2": -0.33, "PBE0-D3(BJ)": -0.35, "r²SCAN": -0.11}, "r²SCAN+rVV10": {"zero-point_energy_above_the_free_gas's_eV": 0.03, "gas's_wavenumbers_per_cm": ["soft", "soft", "soft", "soft", "soft", 150, 1310, 1310, 1320, 1540, 1550, 3000, 3110, 3120, 3120], "gas's_bonds_Å": [1.092, 1.093, 1.093, 1.093], "nearest_contacts_Å": "H···H 2.57, H···O 2.63, H···H 2.73, H···O 2.97, H···O 3.01, H···O 3.01", "gas's_Bader_charge": 0.0, "from_its_centre_to_the_untouched_film's_nearest_atom_Å": 2.9, "film's_largest_move_Å": "H 0.06", "film's_strain_energy_eV": 0.0, "film's_bonds_changed": "none", "gas's_atoms_from_its_centre_Å": "C 0.00 0.00 0.00; H -0.46 0.29 -0.95; H -0.15 -1.07 0.17; H -0.46 0.56 0.82; H 1.07 0.22 -0.03", "film's_atoms_within_4_Å_of_that_centre": "H 0.24 -1.89 -2.23; H -0.19 3.01 -0.84; O 2.96 -2.02 -0.91; O -1.00 1.25 -3.34; H -3.70 -0.54 0.27; O -2.66 -1.82 -2.05; O 1.75 -3.26 1.18; O -2.20 -3.22 0.07; O -0.73 -3.20 2.21; C -0.08 -2.65 -2.95; O 3.59 0.42 -1.68; H -3.34 1.39 -1.69"}}}, "run_times": ["r²SCAN+rVV10 relaxation and vibrations of the free gas, in VASP (5 atoms): 632 s on 16 vCPUs (Intel Xeon).", "single points in r²SCAN+rVV10, then rev-vdW-DF2, then r²SCAN, then PBE0-D3(BJ), in VASP, 16 runs (5 to 133 atoms): 166 to 2,131 s each on 16 vCPUs (AMD EPYC, Intel Xeon).", "r²SCAN+rVV10 relaxation of the film alone, in VASP, 10 runs (128 atoms): 177 to 1,501 s each on 16 vCPUs (AMD EPYC, Intel Xeon).", "the search for sites and paths with the learned potential PET-MAD-S 1.6, 5 runs (133 atoms): 3,892 to 7,755 s each on 16 vCPUs (AMD EPYC).", "r²SCAN+rVV10 relaxation of the gas at a site, in VASP, 20 runs (133 atoms): 183 to 471 s each on 16 vCPUs (AMD EPYC, Intel Xeon).", "r²SCAN+rVV10 search for the saddle at a top, in VASP, 19 runs (133 atoms): 313 to 2,656 s each on 16 vCPUs (AMD EPYC, Intel Xeon).", "r²SCAN+rVV10 relaxations from both sides of the highest top, in VASP, 5 runs (133 atoms): 1,195 to 2,676 s each on 16 vCPUs (AMD EPYC, Intel Xeon).", "single points in r²SCAN+rVV10, in VASP, 10 runs (128 atoms): 164 to 418 s each on 16 vCPUs (AMD EPYC).", "r²SCAN+rVV10 vibrations of the gas in the held film, in VASP, 10 runs (133 atoms): 1,435 to 4,139 s each on 16 vCPUs (AMD EPYC, Intel Xeon)."]}